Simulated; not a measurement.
{"formula": "Ho5Zr3Ni16As12", "space_group": "P-62m", "property": "electric field gradients and quadrupole couplings", "method": {"name": "r²SCAN", "program": "our DFT code", "known_error": "In our tests on 74 crystals, 83 quadrupole couplings of various elements lay typically 10% from the measured ones, and within 25% four times in five, though small ones can be far off."}, "notes": ["The gradients are for atoms at rest. Vzz is the tensor's principal value of largest size. A coupling is the size of eQVzz/h, for the isotope's tabulated quadrupole moment Q (Stone, IAEA, INDC(NDS)-0833, 2021). A site's number counts its element's sites in the structure's order.", "The gradient at Ni1, Ni2, Ni3 and Ni4 is less sure than the known error says. In our repeats of gradients over 0.3 × 10²¹ V/m² that passed our other checks, our DFT code's and VASP's sizes differed by over a quarter at 17 of 48 sites of Ni and 12 of 44 of Ir, against 4% of all others.", "In our tests on five metals of lanthanides with 4f in the core, each relaxed in both codes, our DFT code's and VASP's gradients at atoms other than the lanthanide and Pt differed by up to a quarter, and small ones and their asymmetries by more.", "Any hyperfine field from the 4f moments of Ho is left out.", "The remaining notes are on the crystal's structure and ground state.", "Ho is calculated as trivalent, with its 4f electrons held in the core, so their moment and levels are left out. Its PAW file is pslibrary's, regenerated with an added f projector that was set by agreement with VASP."], "caution": "Some of these results are doubtful; see the notes after them.", "values": {"sites": {"Ho1": {"Vzz_1e21_V_per_m2": null}, "Ho2": {"Vzz_1e21_V_per_m2": null}, "Zr": {"Vzz_1e21_V_per_m2": -4.2, "asymmetry": 0.45, "isotope": "91Zr", "quadrupole_coupling_size_MHz": 17.9, "highest_NQR_line_MHz": 5.17}, "Ni1": {"Vzz_1e21_V_per_m2": 0.65, "asymmetry": 0.0, "isotope": "61Ni", "quadrupole_coupling_size_MHz": 2.56, "highest_NQR_line_MHz": 1.28}, "Ni2": {"Vzz_1e21_V_per_m2": -1.74, "asymmetry": 0.72, "isotope": "61Ni", "quadrupole_coupling_size_MHz": 6.82, "highest_NQR_line_MHz": 3.69}, "Ni3": {"Vzz_1e21_V_per_m2": 1.56, "asymmetry": 0.68, "isotope": "61Ni", "quadrupole_coupling_size_MHz": 6.11, "highest_NQR_line_MHz": 3.28}, "Ni4": {"Vzz_1e21_V_per_m2": 1.49, "asymmetry": 0.93, "isotope": "61Ni", "quadrupole_coupling_size_MHz": 5.84, "highest_NQR_line_MHz": 3.31}, "As1": {"Vzz_1e21_V_per_m2": -8.94, "asymmetry": 0.69, "Vzz_axis": "at right angles to c", "isotope": "75As", "quadrupole_coupling_size_MHz": 67.2, "highest_NQR_line_MHz": 36.2}, "As2": {"Vzz_1e21_V_per_m2": 5.3, "asymmetry": 0.71, "Vzz_axis": "at right angles to c", "isotope": "75As", "quadrupole_coupling_size_MHz": 39.9, "highest_NQR_line_MHz": 21.5}, "As3": {"Vzz_1e21_V_per_m2": 4.23, "asymmetry": 0.01, "Vzz_axis": "at right angles to c", "isotope": "75As", "quadrupole_coupling_size_MHz": 31.8, "highest_NQR_line_MHz": 15.9}}}, "structure": {"cell": {"a": 12.653, "c": 3.897}, "sites": [["Ho", "2c", "1/3", "2/3", 0], ["Ho", "3g", 0.1849, 0, 0.5], ["Zr", "3f", 0.5661, 0, 0], ["Ni", "1a", 0, 0, 0], ["Ni", "3g", 0.7248, 0, 0.5], ["Ni", "6j", 0.1843, 0.8079, 0], ["Ni", "6k", 0.1207, 0.485, 0.5], ["As", "3f", 0.3568, 0, 0], ["As", "3f", 0.8223, 0, 0], ["As", "6k", 0.1737, 0.6954, 0.5]], "relaxed_in": "r²SCAN", "starting_structure": "a calculated one from the Materials Project"}, "ground_state": {"method": "r²SCAN", "program": "our DFT code", "energy_above_hull_meV_per_atom": 0, "magnetic_order_without_4f_moments": "none"}, "notes_on_the_results": {"notes": ["In 10²¹ V/m², Vzz comes out as −0.87 (asymmetry 0.00) at Ho1 and −2.17 (asymmetry 0.74) at Ho2. That isn't given as a value, since the 4f electrons are frozen as a round shell, which leaves out their own gradient.", "By Löwdin's projections, As1's p orbital along the axis of Vzz holds 1.35 electrons, and the two across it 1.31 each on average; As2's p orbital along the axis of Vzz holds 1.29 electrons, and the two across it 1.33 each on average; As3's p orbital along the axis of Vzz holds 1.30 electrons, and the two across it 1.33 each on average. These counts move charge from anions to cations, so they compare only between sites with like neighbours, and to about 0.03 electron. In our tests an imbalance of under 0.2 electron followed the gradient poorly.", "At Zr, Ni1, Ni2, Ni3 and Ni4, a coarser mesh of k-points may change the gradient by up to a quarter, or by 0.04 × 10²¹ V/m² where it is small.", "Where the asymmetry is near 1, Vzz's sign and axis say little."]}, "run_times": {"this_property": ["Our DFT code, r²SCAN single point with electric field gradients, 2 runs (36 atoms): 2.1 min (208 k-points) and 2.4 min (176 k-points) on 16 vCPUs (Intel Xeon).", "Our DFT code, r²SCAN single point (36 atoms, 208 k-points): 3.8 min on 16 vCPUs (Intel Xeon).", "Together these used 2.2 vCPU-hours."]}}